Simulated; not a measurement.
{"formula": "AgAlTeS", "space_group": "Cc", "property": "Pockels effect", "method": {"name": "r²SCAN perturbation theory for χ⁽²⁾, the Raman tensors and the Born charges, and r²SCAN+rVV10 finite displacements for the vibrations at Γ, in a clamped cell at 0 K and at low optical frequency", "program": "The DFT code, with our own scripts for combining those by Veithen, Gonze and Ghosez's formula", "known_error": "In our tests on ten bulk crystals with gaps over 1.5 eV in r²SCAN, a main entry was typically 16% from the measured one and 0.6 to 1.3 times it, but three or four times off against films of AlN and GaN, and other entries were rougher."}, "notes": ["r is in Voigt's notation, with x along a, y along b and z normal to both. Symmetry gives the entries that aren't listed, and all change sign in the inverted crystal.", "Each largest value is over all polarisations of the light and directions of the field. The field's sense, which isn't given, is the one that makes r positive, and its parts' signs follow that.", "A field E changes the refractive index n by −n³rE/2.", "The electrons' and the ions' parts are given for the six largest entries only.", "The values leave out spin–orbit coupling.", "The remaining notes are on the crystal's structure and ground state.", "r²SCAN+rVV10 puts Cu's and Ag's filled d levels too high, so such a compound's gap is typically 0.6 to 1.1 eV too narrow, and can close."], "structure": {"cell": {"a": 8.503, "b": 8.535, "c": 6.848, "beta": 125.71}, "sites": [["Ag", "4a", 0, 0.1505, 0], ["Al", "4a", 0.0387, 0.3913, 0.498], ["Te", "4a", 0.1625, 0.1333, 0.746], ["S", "4a", 0.1348, 0.3997, 0.2505]], "relaxed_in": "r²SCAN+rVV10", "starting_structure": "a calculated one from the Open Quantum Materials Database"}, "values": {"largest_r_pm_per_V": 4.28, "largest_n3r_pm_per_V": 74.6, "largest_n3r_over_the_permittivity_along_the_field_pm_per_V": 8.12, "of_the_largest_r": {"light_polarised": "at θ = 51° from z and φ = 0° from x", "field": "at θ = 52° from z and φ = 0° from x", "electrons_part_pm_per_V": 3.06, "ions_part_pm_per_V": 1.22, "clamped_permittivity_along_the_field": 9.19, "vibrations_that_give_most": [{"frequency_cm-1": 218, "part_pm_per_V": 0.97, "kinetic_energy": "73% on S, 10% on Te and 10% on Al"}, {"frequency_cm-1": 227, "part_pm_per_V": -0.17, "kinetic_energy": "78% on S and 12% on Al"}, {"frequency_cm-1": 97, "part_pm_per_V": 0.17, "kinetic_energy": "49% on Ag, 20% on Al, 19% on S and 12% on Te"}]}, "r_pm_per_V": {"r42": -2.4, "r51": 2.32, "r13": 2.02, "r23": -1.96, "r53": 1.54, "r31": 1.24, "r11": 0.97, "r62": 0.5, "r21": 0.23, "r33": -0.13}, "electrons_parts_pm_per_V": {"r42": -1.61, "r51": 1.44, "r13": 1.37, "r23": -1.53, "r53": 1.3, "r31": 1.3}, "ions_parts_pm_per_V": {"r42": -0.79, "r51": 0.87, "r13": 0.65, "r23": -0.43, "r53": 0.24, "r31": -0.06}, "refractive_indices_for_light_polarised": {"at θ = 28° from z and φ = 180° from x": 2.502, "along b": 2.58, "at θ = 62° from z and φ = 0° from x": 2.595}}, "ground_state": {"method": "r²SCAN+rVV10", "program": "dft", "energy_above_hull_meV_per_atom": 61, "magnetic_order": "none"}, "notes_on_the_results": {"notes": ["The electrons' response keeps r²SCAN's own gap, which is about 2.0 eV on its k-mesh, though a mesh can miss the band edges. The cell is clamped, as above its acoustic resonances, so the part that a piezoelectric strain adds is left out.", "The product n³r is largest for about the same light and field as r.", "The ratio of n³r to the clamped permittivity along the field is largest for about the same light and field as r."]}, "run_times": {"this_property": ["r²SCAN DFPT Raman tensors and χ⁽²⁾ with their ground state (8 atoms, 4×4×4 k-mesh, 294-point k-mesh for the density and further k-points of its own for the field's response): 5.8 min on 16 vCPUs (AMD EPYC).", "r²SCAN+rVV10 finite-difference Γ-point phonons with their ground state (8 atoms, 75 k-points): 74 s on 16 vCPUs (AMD EPYC).", "r²SCAN DFPT permittivity and Born charges with their ground state (8 atoms, 75 k-points, 320-point k-mesh for the density and further k-points of its own for the field's response): 60 s on 16 vCPUs (AMD EPYC).", "Together these used 2.1 vCPU-hours."]}}